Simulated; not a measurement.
{"material": "amorphous Sc₂Si₂O₇ on monolayer MoS₂", "family": "amorphous insulators on monolayer channels", "design": {"channel": "MoS2", "host": "Si", "guest": "Sc", "share": 0.5, "nitrogen": 0}, "what": "one periodic stack of amorphous Sc₂Si₂O₇ and monolayer MoS₂, with two interfaces", "formula": "Mo12Sc22H8O81S24Si22", "method": "A stack is periodic, with one perfect trigonal prismatic sheet of 12 formula units between the two faces of a film of the insulator. The film was melted and quenched alone by the learned potential PET-MAD, with every mass set to 25 u, and four hydrogens on each face, which extra anions balance (two H₂O in an oxide). Restraints kept it within 21 Å, the anions apart, and each hydrogen on an anion near its face. That potential, with D3's dispersion, laid the sheet on the film and set the stack's height. Then r²SCAN+rVV10 relaxed its atoms for up to about eight steps at Γ, and r²SCAN at one other k-point lined up the sheet and the film's middle by the potentials at their atoms. The insulator's edges are medians over 6 cells of the glass alone, which PET-MAD quenched and r²SCAN relaxed. They are from PBE0 with 1/ε∞ of exact exchange, in one snapshot of PET-MAD's zero-point and 300 K vibrations. The sheet is cut from the 2H crystal, as r²SCAN+rVV10 relaxes that. Its edges are the free sheet's in HSE06, each moved as spin–orbit coupling moves r²SCAN's. The code is our DFT code, but for the crystal, the spin–orbit shifts and the glass's ε∞, which are VASP's.", "check_against_measurements": {"summary": "This method failed its check, against 20 barriers for holes by photoemission on MoS₂ and WS₂ of one or more layers. A change of insulator was 1.31 eV off (root mean square), where 0.5 was allowed and predicting no change gives 1.28. The values were 1.0 eV off, and the worst, one each of TiO₂ and ZnO, 2.5 eV. Three changes of channel on silica were 0.95 eV off, against 0.57. Six conduction edges by internal photoemission were from 0.4 eV too low to 1.4 eV too high. These figures are from before hydrogen was tethered to the anions in the melt. The channel's gap, which the barrier for electrons subtracts, is unchecked, as are the density, the permittivity and the bonds.", "properties": {}}, "caveats": ["The barriers rest on the dipoles of the film's faces, which the potential and the assumed amount of hydrogen set, and the standard errors leave that out. The potential feels no long-range field, and nothing keeps a film unpolarised. So a stack's barriers are for the film's middle, between faces whose own can differ by 2 eV. An insulator that is grown on a sheet may meet it quite differently, and its screening of the sheet's gap isn't included.", "A stack has a gap if r²SCAN gives it over 0.3 eV at its one k-point. The others are averaged in, and the mean is unsound if they are the majority.", "By our own rule, a cell is partly crystallised if its cations' strongest Bragg peak is over half a perfect crystal's. Glassy ones have 0.15 to 0.4 of it, and some lie between.", "The hybrid's gaps of these glasses can miss those of real films by about 2 eV either way. Silica's is 9.9 eV against a measured 8.9 (Afanas'ev and Stesmans, 2000).", "The quick quench leaves defects in some films, such as molecules of water, or silicon with under four anions."], "against_photoemission": "This very pair wasn't compared. In the check's SiO₂ on monolayer MoS₂, the insulator's conduction edge over the channel's valence edge is 1.41 eV above one group's measured value. In the check's SiO₂ on multilayer MoS₂, the insulator's conduction edge over the channel's valence edge is 0.97 eV above one group's measured value. This design may miss by another amount.", "this_stack": {"electron_barrier_ev": 2.852, "hole_barrier_ev": 2.521, "r2scan_gap_at_one_k_point_ev": 2.143}, "mean_of_all_stacks": {"electron_barrier_ev": 2.617, "hole_barrier_ev": 2.756, "percent_with_a_gap": 100.0}, "partly_crystallised": false, "strongest_bragg_peak_of_the_cations": 0.27, "closest_pair_across_without_hydrogen": {"atoms": "S–O", "angstrom": 2.93}, "hydrogens_on_no_anion": 0, "quench_ps": 14.1, "structure_from_learned_potential": {"lattice_angstrom": [[11.0, 0.0, 0.0], [-5.5, 9.526, 0.0], [0.0, 0.0, 27.238]], "sites_fractional": [["Mo", 0.1737, 0.6635, 0.0537], ["S", 0.8397, 0.3294, 0.9971], ["S", 0.84, 0.3286, 0.1112], ["Mo", 0.3402, 0.9963, 0.0536], ["S", 0.0065, 0.6628, 0.997], ["S", 0.0081, 0.6641, 0.1111], ["Mo", 0.173, 0.162, 0.0535], ["S", 0.8413, 0.8306, 0.9976], ["S", 0.8411, 0.8308, 0.1109], ["Mo", 0.3406, 0.4973, 0.0537], ["S", 0.0065, 0.1628, 0.9966], ["S", 0.0066, 0.1626, 0.1109], ["Mo", 0.5068, 0.8299, 0.0538], ["S", 0.1736, 0.4968, 0.9968], ["S", 0.1736, 0.497, 0.1108], ["Mo", 0.5078, 0.3286, 0.0541], ["S", 0.174, 0.9961, 0.9962], ["S", 0.1742, 0.997, 0.1107], ["Mo", 0.6735, 0.6625, 0.0542], ["S", 0.3415, 0.3303, 0.9969], ["S", 0.3408, 0.3299, 0.1101], ["Mo", 0.8398, 0.9969, 0.0538], ["S", 0.5075, 0.6638, 0.9969], ["S", 0.5066, 0.6636, 0.111], ["Mo", 0.6727, 0.162, 0.054], ["S", 0.3404, 0.8297, 0.9966], ["S", 0.34, 0.8301, 0.1108], ["Mo", 0.8406, 0.4961, 0.0545], ["S", 0.5072, 0.1627, 0.9968], ["S", 0.5064, 0.1619, 0.111], ["Mo", 0.0082, 0.8303, 0.0539], ["S", 0.6739, 0.4944, 0.9979], ["S", 0.6736, 0.4961, 0.1115], ["Mo", 0.0068, 0.3292, 0.0539], ["S", 0.6731, 0.9963, 0.9968], ["S", 0.6733, 0.9962, 0.1109], ["O", 0.7783, 0.9804, 0.5502], ["O", 0.1927, 0.8987, 0.6734], ["O", 0.1817, 0.4307, 0.5442], ["O", 0.1418, 0.7415, 0.5947], ["Si", 0.1041, 0.1537, 0.4429], ["Sc", 0.2731, 0.0261, 0.4416], ["O", 0.1874, 0.4273, 0.8186], ["O", 0.166, 0.2302, 0.6101], ["Sc", 0.5814, 0.8399, 0.7833], ["O", 0.9746, 0.0816, 0.3055], ["Sc", 0.3699, 0.6015, 0.5195], ["O", 0.1962, 0.6277, 0.4966], ["Sc", 0.0791, 0.0312, 0.6543], ["Si", 0.2225, 0.7826, 0.6458], ["Si", 0.4669, 0.5358, 0.4146], ["O", 0.177, 0.2893, 0.2138], ["Si", 0.6233, 0.6607, 0.8577], ["O", 0.683, 0.0183, 0.7438], ["Sc", 0.5269, 0.365, 0.8136], ["O", 0.2627, 0.8085, 0.4207], ["O", 0.2556, 0.702, 0.3289], ["O", 0.4081, 0.2602, 0.8758], ["Si", 0.7131, 0.0123, 0.4168], ["O", 0.4269, 0.1702, 0.7904], ["Si", 0.5856, 0.3748, 0.3582], ["Si", 0.7405, 0.6682, 0.3661], ["O", 0.7019, 0.5992, 0.6008], ["O", 0.286, 0.9153, 0.5079], ["O", 0.1657, 0.0243, 0.5765], ["O", 0.4054, 0.1831, 0.621], ["Sc", 0.1706, 0.2464, 0.7431], ["O", 0.6803, 0.6006, 0.8119], ["O", 0.2102, 0.9373, 0.7686], ["Sc", 0.0465, 0.6573, 0.4055], ["O", 0.6938, 0.3444, 0.7926], ["O", 0.9047, 0.5858, 0.5516], ["O", 0.4645, 0.5316, 0.4744], ["Si", 0.0975, 0.3224, 0.5878], ["O", 0.9045, 0.4624, 0.4663], ["O", 0.3882, 0.8325, 0.6342], ["O", 0.1338, 0.692, 0.8101], ["Sc", 0.8344, 0.3027, 0.4121], ["O", 0.7065, 0.1214, 0.4586], ["O", 0.0771, 0.0222, 0.4078], ["Si", 0.1952, 0.5145, 0.6715], ["O", 0.6881, 0.6366, 0.9074], ["O", 0.6053, 0.6672, 0.3929], ["O", 0.7685, 0.5597, 0.7303], ["O", 0.2163, 0.0845, 0.2998], ["O", 0.0664, 0.7758, 0.3457], ["O", 0.496, 0.9565, 0.8099], ["O", 0.8887, 0.897, 0.6386], ["O", 0.045, 0.4706, 0.3871], ["O", 0.9343, 0.2489, 0.5642], ["Sc", 0.5836, 0.1308, 0.7628], ["Sc", 0.7279, 0.7827, 0.596], ["Si", 0.7828, 0.4199, 0.7419], ["O", 0.652, 0.8132, 0.8466], ["O", 0.6863, 0.3259, 0.3826], ["O", 0.5666, 0.9187, 0.3901], ["Si", 0.3544, 0.5067, 0.807], ["Si", 0.0977, 0.8137, 0.8074], ["Sc", 0.1284, 0.5387, 0.7748], ["Si", 0.1608, 0.4189, 0.3807], ["Sc", 0.5893, 0.1943, 0.6409], ["O", 0.4682, 0.1551, 0.4719], ["O", 0.4985, 0.7075, 0.5739], ["O", 0.672, 0.527, 0.3321], ["Sc", 0.0257, 0.944, 0.3392], ["Sc", 0.5379, 0.041, 0.5024], ["O", 0.8323, 0.1306, 0.382], ["O", 0.9401, 0.4537, 0.7484], ["O", 0.4183, 0.0035, 0.2946], ["O", 0.4462, 0.0517, 0.7054], ["O", 0.7151, 0.3627, 0.6031], ["O", 0.1779, 0.3752, 0.3269], ["O", 0.4895, 0.3983, 0.403], ["O", 0.2605, 0.1987, 0.4605], ["O", 0.6617, 0.4601, 0.5171], ["O", 0.3673, 0.3096, 0.5465], ["O", 0.4566, 0.5363, 0.8562], ["O", 0.9996, 0.0904, 0.4906], ["Si", 0.8502, 0.9499, 0.5009], ["Si", 0.366, 0.1021, 0.3179], ["Sc", 0.4666, 0.3328, 0.4857], ["O", 0.4475, 0.8176, 0.4903], ["O", 0.9438, 0.7706, 0.7862], ["O", 0.8336, 0.6407, 0.4079], ["O", 0.858, 0.8138, 0.5216], ["Sc", 0.0091, 0.4852, 0.5261], ["Si", 0.7859, 0.6892, 0.7647], ["O", 0.2453, 0.1341, 0.7073], ["Si", 0.7368, 0.4939, 0.5724], ["Sc", 0.4001, 0.8869, 0.3542], ["O", 0.7665, 0.0996, 0.6395], ["O", 0.3476, 0.0481, 0.3754], ["Si", 0.7792, 0.1129, 0.5815], ["Sc", 0.0847, 0.8318, 0.5444], ["O", 0.6892, 0.2911, 0.7038], ["Si", 0.2895, 0.0164, 0.7178], ["O", 0.6369, 0.1125, 0.5653], ["O", 0.827, 0.8094, 0.3372], ["O", 0.0418, 0.7559, 0.4729], ["O", 0.1233, 0.1559, 0.8113], ["Sc", 0.159, 0.233, 0.2802], ["Si", 0.2907, 0.788, 0.4779], ["Sc", 0.2607, 0.0942, 0.8345], ["O", 0.616, 0.8085, 0.6538], ["O", 0.0824, 0.4147, 0.631], ["O", 0.1372, 0.9043, 0.8572], ["Si", 0.2921, 0.1886, 0.5855], ["O", 0.3939, 0.6529, 0.7796], ["O", 0.7579, 0.9158, 0.4515], ["O", 0.7376, 0.7956, 0.7441], ["O", 0.0998, 0.2875, 0.421], ["O", 0.1755, 0.4266, 0.7199], ["O", 0.0004, 0.1092, 0.7033], ["O", 0.3829, 0.3963, 0.7753], ["O", 0.3529, 0.5806, 0.6504], ["Sc", 0.834, 0.6209, 0.4808], ["Si", 0.4633, 0.7362, 0.6298], ["Sc", 0.7894, 0.9758, 0.6939], ["O", 0.1717, 0.6479, 0.6839], ["O", 0.4766, 0.2707, 0.3176], ["O", 0.3219, 0.5296, 0.3998], ["H", 0.2389, 0.3257, 0.1867], ["H", 0.1305, 0.7564, 0.3259], ["H", 0.2524, 0.6479, 0.3007], ["H", 0.9072, 0.0939, 0.3253], ["H", 0.7627, 0.7181, 0.9233], ["H", 0.3978, 0.3091, 0.9033], ["H", 0.1238, 0.2332, 0.8294], ["H", 0.4097, 0.9104, 0.8281]]}, "structure_after_r2scan": {"lattice_angstrom": [[11.0, 0.0, 0.0], [-5.5, 9.526, 0.0], [0.0, 0.0, 27.238]], "sites_fractional": [["Mo", 0.1836, 0.6481, 0.0531], ["S", 0.8504, 0.3149, 0.9961], ["S", 0.8506, 0.3141, 0.1108], ["Mo", 0.3503, 0.9816, 0.0532], ["S", 0.0165, 0.6476, 0.996], ["S", 0.0177, 0.6487, 0.1107], ["Mo", 0.1829, 0.1474, 0.0529], ["S", 0.8506, 0.8145, 0.9962], ["S", 0.8502, 0.8148, 0.1104], ["Mo", 0.35, 0.482, 0.0531], ["S", 0.0167, 0.1481, 0.9956], ["S", 0.0167, 0.1476, 0.1105], ["Mo", 0.5169, 0.8148, 0.0534], ["S", 0.1834, 0.4816, 0.9957], ["S", 0.1834, 0.4817, 0.1105], ["Mo", 0.5177, 0.3142, 0.0534], ["S", 0.1837, 0.9811, 0.9957], ["S", 0.1836, 0.9817, 0.1105], ["Mo", 0.683, 0.6472, 0.0534], ["S", 0.3509, 0.3152, 0.9959], ["S", 0.3503, 0.3144, 0.1097], ["Mo", 0.8502, 0.9817, 0.053], ["S", 0.5163, 0.6485, 0.9962], ["S", 0.5165, 0.6478, 0.1107], ["Mo", 0.6836, 0.1479, 0.0533], ["S", 0.3504, 0.8149, 0.9958], ["S", 0.3501, 0.8149, 0.1106], ["Mo", 0.8507, 0.4812, 0.0538], ["S", 0.5173, 0.1479, 0.9958], ["S", 0.517, 0.1475, 0.1107], ["Mo", 0.0174, 0.8147, 0.0532], ["S", 0.6844, 0.4799, 0.9968], ["S", 0.6835, 0.481, 0.111], ["Mo", 0.0172, 0.3146, 0.0532], ["S", 0.6831, 0.9813, 0.9958], ["S", 0.6839, 0.9814, 0.1106], ["O", 0.7797, 0.9815, 0.5517], ["O", 0.1962, 0.9115, 0.6783], ["O", 0.1833, 0.4267, 0.5435], ["O", 0.1348, 0.7558, 0.5994], ["Si", 0.1037, 0.1637, 0.4439], ["Sc", 0.2787, 0.0431, 0.4427], ["O", 0.1791, 0.4236, 0.8121], ["O", 0.1692, 0.2409, 0.615], ["Sc", 0.5786, 0.8417, 0.7846], ["O", 0.9727, 0.0966, 0.299], ["Sc", 0.3636, 0.6156, 0.5183], ["O", 0.1821, 0.6219, 0.5021], ["Sc", 0.0788, 0.0292, 0.6583], ["Si", 0.2236, 0.7974, 0.6489], ["Si", 0.4658, 0.5387, 0.4154], ["O", 0.2093, 0.3169, 0.2142], ["Si", 0.611, 0.6512, 0.8573], ["O", 0.6822, 0.0194, 0.7444], ["Sc", 0.5193, 0.3619, 0.8073], ["O", 0.2573, 0.8242, 0.4201], ["O", 0.2322, 0.7019, 0.3372], ["O", 0.4157, 0.2549, 0.8703], ["Si", 0.7032, 0.0056, 0.419], ["O", 0.4145, 0.1643, 0.7815], ["Si", 0.5897, 0.3827, 0.3602], ["Si", 0.7486, 0.6775, 0.369], ["O", 0.6945, 0.601, 0.6007], ["O", 0.2717, 0.9284, 0.5099], ["O", 0.1585, 0.0319, 0.5803], ["O", 0.4001, 0.1808, 0.6244], ["Sc", 0.1642, 0.253, 0.7443], ["O", 0.6691, 0.5951, 0.8105], ["O", 0.2034, 0.9351, 0.7707], ["Sc", 0.0683, 0.6782, 0.3873], ["O", 0.6889, 0.3433, 0.7898], ["O", 0.9028, 0.5915, 0.5528], ["O", 0.4496, 0.5302, 0.4748], ["Si", 0.1002, 0.3262, 0.5885], ["O", 0.8882, 0.4318, 0.4769], ["O", 0.3872, 0.8445, 0.6339], ["O", 0.1219, 0.6858, 0.8103], ["Sc", 0.8291, 0.2987, 0.4175], ["O", 0.6843, 0.1081, 0.4597], ["O", 0.0804, 0.0331, 0.4086], ["Si", 0.1937, 0.5246, 0.6684], ["O", 0.6708, 0.6174, 0.9063], ["O", 0.6149, 0.6683, 0.3996], ["O", 0.7599, 0.5596, 0.7289], ["O", 0.2214, 0.1113, 0.3048], ["O", 0.0695, 0.8093, 0.3341], ["O", 0.4973, 0.9634, 0.8108], ["O", 0.8878, 0.8975, 0.6402], ["O", 0.0422, 0.4777, 0.3904], ["O", 0.9342, 0.2489, 0.5657], ["Sc", 0.5869, 0.1316, 0.7613], ["Sc", 0.727, 0.7873, 0.5969], ["Si", 0.7783, 0.4217, 0.7393], ["O", 0.6437, 0.8061, 0.8479], ["O", 0.6902, 0.3376, 0.3875], ["O", 0.563, 0.9135, 0.388], ["Si", 0.3483, 0.5079, 0.8039], ["Si", 0.0872, 0.8086, 0.808], ["Sc", 0.1259, 0.5447, 0.7703], ["Si", 0.1596, 0.4286, 0.3806], ["Sc", 0.5858, 0.1946, 0.6394], ["O", 0.4667, 0.1644, 0.475], ["O", 0.5003, 0.7257, 0.5716], ["O", 0.6776, 0.5366, 0.3348], ["Sc", 0.0182, 0.9669, 0.339], ["Sc", 0.5178, 0.033, 0.5054], ["O", 0.8296, 0.1285, 0.3873], ["O", 0.9364, 0.4577, 0.7446], ["O", 0.3982, 0.0005, 0.2952], ["O", 0.4472, 0.0517, 0.7053], ["O", 0.7079, 0.3628, 0.5987], ["O", 0.1647, 0.3889, 0.3249], ["O", 0.4849, 0.3997, 0.4027], ["O", 0.2571, 0.2082, 0.4646], ["O", 0.6647, 0.4758, 0.5146], ["O", 0.3715, 0.3143, 0.5512], ["O", 0.4434, 0.531, 0.8543], ["O", 0.9928, 0.1009, 0.4895], ["Si", 0.8514, 0.9537, 0.5016], ["Si", 0.3672, 0.1145, 0.3195], ["Sc", 0.4632, 0.3413, 0.4891], ["O", 0.4121, 0.8167, 0.4901], ["O", 0.9344, 0.7676, 0.7864], ["O", 0.8587, 0.6557, 0.4049], ["O", 0.8742, 0.8268, 0.5222], ["Sc", 0.0032, 0.4775, 0.5353], ["Si", 0.777, 0.6869, 0.7644], ["O", 0.2437, 0.1429, 0.7102], ["Si", 0.7333, 0.5006, 0.571], ["Sc", 0.3962, 0.8952, 0.3564], ["O", 0.7692, 0.102, 0.6403], ["O", 0.3607, 0.0665, 0.3772], ["Si", 0.7776, 0.1126, 0.5823], ["Sc", 0.0731, 0.8391, 0.548], ["O", 0.6872, 0.2933, 0.7011], ["Si", 0.2992, 0.0346, 0.7239], ["O", 0.6328, 0.1076, 0.5668], ["O", 0.8226, 0.8229, 0.3415], ["O", 0.0585, 0.7419, 0.4748], ["O", 0.1301, 0.1577, 0.8124], ["Sc", 0.164, 0.2531, 0.279], ["Si", 0.2438, 0.7824, 0.4799], ["Sc", 0.2581, 0.0849, 0.8337], ["O", 0.6125, 0.8137, 0.6534], ["O", 0.0805, 0.4315, 0.6262], ["O", 0.1266, 0.8989, 0.858], ["Si", 0.2896, 0.1936, 0.5897], ["O", 0.3886, 0.6567, 0.7784], ["O", 0.7495, 0.9116, 0.4544], ["O", 0.7295, 0.7945, 0.7446], ["O", 0.1035, 0.2967, 0.4196], ["O", 0.1718, 0.4302, 0.715], ["O", 0.9962, 0.1086, 0.7056], ["O", 0.3805, 0.4023, 0.771], ["O", 0.3495, 0.5905, 0.6459], ["Sc", 0.8482, 0.5981, 0.477], ["Si", 0.4624, 0.7485, 0.6276], ["Sc", 0.7876, 0.9761, 0.6945], ["O", 0.1744, 0.6581, 0.6854], ["O", 0.4911, 0.2789, 0.3172], ["O", 0.3261, 0.5368, 0.3956], ["H", 0.263, 0.3321, 0.1849], ["H", 0.1304, 0.8083, 0.3087], ["H", 0.219, 0.6378, 0.3108], ["H", 0.9009, 0.1054, 0.3169], ["H", 0.7515, 0.6936, 0.9221], ["H", 0.4111, 0.3029, 0.8994], ["H", 0.1233, 0.227, 0.8326], ["H", 0.4202, 0.9217, 0.8335]]}, "definitions": "The barrier for holes is the channel's valence edge less the insulator's, and that for electrons is the insulator's conduction edge less the channel's. By our own rule, the glass's valence edge passes over one filled level for every 20 anions, which in oxides usually puts it 0.2 to 0.7 eV under the highest, and with nitrogen can put it further. Its conduction edge passes over up to as many empty levels that are spread over fewer than ten atoms.", "run_times": ["r²SCAN and HSE06 on the channel in our DFT code, 2 runs (3 to 12 atoms): 8 to 30 s each on 16 vCPUs (AMD EPYC, Intel Xeon).", "melt, quench and vibrations of the glass with PET-MAD, 6 runs (110 atoms): 1,724 to 2,504 s each on 4 vCPUs (AMD EPYC).", "r²SCAN relaxation of the glass in our DFT code, 6 runs (110 atoms): 144 to 370 s each on 16 vCPUs (AMD EPYC, Intel Xeon).", "levels of the glass in our DFT code, once with HSE06 and twice with dielectric-dependent PBE0, 6 runs (110 atoms): 204 to 1,012 s each on 16 vCPUs (AMD EPYC).", "melt and quench of the film with PET-MAD, 16 runs (133 atoms): 1,835 to 2,863 s each on 4 vCPUs (AMD EPYC).", "relaxation of the sheet on the film with PET-MAD and D3, 16 runs (169 atoms): 465 to 629 s each on 4 vCPUs (AMD EPYC).", "r²SCAN+rVV10 relaxation of the stack in our DFT code, 16 runs (169 atoms): 57 to 307 s each on 16 vCPUs (AMD EPYC, Intel Xeon)."]}